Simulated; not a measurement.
{"formula": "VMnRu2", "space_group": "P4/mmm", "property": "relaxed structure and formation energy", "method": {"name": "r²SCAN", "program": "dft", "known_error": "On magnetic metals in our tests, it missed measured formation enthalpies by 0.08 eV per atom and volumes by 2% on average. Its competing phases and elements may have used any of our builds. Put on one zero, their energies agreed within 0.13 meV per atom in nine of ten, but about one magnetic run in fifty ended in another state."}, "notes": ["A learned potential took the relaxation's first steps, and DFT finished it. No distortion of lower symmetry was looked for, except any that an order of spins or orbitals brings, so the crystal may be unstable against one.", "The hull is built from a list of measured and predicted phases of these elements, in the same method. Most of those were relaxed by a learned potential and then loosely by DFT, which in a few left the potential's cell as it was.", "In our tests the cohesive energies of 22 transition metals missed by 0.4 eV per atom on average, and a compound carries its elements' errors in proportion.", "The states at the Fermi level are averaged over about 0.1 eV.", "The formation energy is relative to bcc V, antiferromagnetic δ-Mn (lower in r²SCAN than its usual form) and hcp Ru.", "A non-collinear magnetic order, of which none was calculated, may be lower.", "r²SCAN can give a metal moments that are too large, or that the real one lacks, and can choose the wrong order."], "caution": "Some of these results are doubtful; see the notes after them.", "values": {"formation_energy_eV_per_atom": -0.288, "energy_above_hull_meV_per_atom": 0, "cohesive_energy_eV_per_atom": 5.41, "band_gap_eV": 0.0, "states_at_fermi_level_per_eV_per_atom": 0.6, "unenhanced_sommerfeld_coefficient_mJ_per_K2_per_mol_of_atoms": 1.41, "density_g_per_cm3": 9.43, "volume_Å3_per_atom": 13.56, "magnetic_order": "antiferromagnetic", "kind_of_order_is_decided_in_this_method": true, "net_moment_μB_per_formula_unit": 0.0, "dimensions_of_bonding": 3, "is_polar": false, "nearest_neighbours_Å": {"V–Ru": 2.56, "Mn–Ru": 2.65}, "neighbours": {"V": "8 Ru at 2.56 Å, 4 V at 3.00 Å and 2 Mn at 3.01 Å", "Mn": "8 Ru at 2.65 Å, 4 Mn at 3.00 Å and 2 V at 3.01 Å", "Ru": "4 V at 2.56 Å, 4 Mn at 2.65 Å and 6 Ru (1 at 2.86, 4 at 3.00 and 1 at 3.16 Å)"}, "lowest_mixture_of_other_formulas": [{"formula": "V2MnRu3", "space_group": "P4/mmm", "share_of_atoms": 0.75, "formation_energy_eV_per_atom": -0.332, "structure_is_from": "OQMD"}, {"formula": "MnRu", "space_group": "Pm-3m", "share_of_atoms": 0.25, "formation_energy_eV_per_atom": -0.122, "structure_is_by_analogy": true}], "energy_above_that_mixture_meV_per_atom": -9}, "structure": {"cell": {"a": 3.003, "c": 6.016}, "sites": [["V", "1a", 0, 0, 0], ["Mn", "1b", 0, 0, 0.5], ["Ru", "2h", 0.5, 0.5, 0.2376]], "relaxed_in": "r²SCAN", "before_relaxation": {"source": "a calculated one from the Open Quantum Materials Database", "space_group": "P4/mmm", "cell": {"a": 3.026, "c": 5.897}, "sites": [["V", "1a", 0, 0, 0], ["Mn", "1b", 0, 0, 0.5], ["Ru", "2h", 0.5, 0.5, 0.2445]]}}, "notes_on_the_results": {"notes": ["Another structure of this formula, one from the Materials Project in space group Fm-3m, lies 2 meV per atom above the crystal, which counts as a tie, and has nearly the same volume.", "In its magnetic order, a distortion shifts atoms by up to 0.01 Å, which is averaged out in the structure that is given."]}, "run_times": {"relaxation_and_ground_state": ["The learned potential PET-OMat, first guess at the structure, which DFT may not use (4 atoms): 8 s on 4 vCPUs (AMD EPYC).", "r²SCAN single point, 10 runs (spin-polarised): from 6 s (4 atoms, 192 k-points) to 26 s (8 atoms, 400 k-points, light settings) on 4 vCPUs (Intel Xeon), summing to 2.3 min.", "r²SCAN single point, 4 runs (spin-polarised): from 15 s (16 atoms, 250 k-points, light settings) to 54 s (16 atoms, 1,024 k-points) on 16 vCPUs (Intel Xeon), summing to 1.9 min.", "r²SCAN relaxation (4 atoms, 720 k-points, spin-polarised, 6 steps): 18 s on 4 vCPUs (Intel Xeon).", "r²SCAN relaxation, 4 runs (spin-polarised): from 11 s (8 atoms, 400 k-points, 6 steps) to 46 s (16 atoms, 225 k-points, 5 steps) on 16 vCPUs (Intel Xeon), summing to 89 s.", "r²SCAN single point with band energies (16 atoms, 1,024 k-points, bands at 168 k-points, spin-polarised): 2.0 min on 16 vCPUs (Intel Xeon).", "Together these used 96 vCPU-minutes."]}}